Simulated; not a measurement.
{"formula": "BaZn3Al4", "space_group": "P4/mmm", "property": "Bader charges", "method": {"name": "r²SCAN, with Bader's analysis of the density", "program": "our DFT code", "known_error": "In our tests on over 100 crystals, our DFT code's and VASP's mean charges of an element differed by 0.01 e in the median, and by about 0.3 e at most, in perchlorates, where our DFT code's match a calculation with all the electrons."}, "notes": ["Sites are numbered by element in the order of the structure's list, and are given only where an element's atoms differ by 0.05 e or more.", "A Bader charge is not an oxidation state: in a salt it's usually smaller, and in an alloy it also counts how the atoms share the space.", "Our own script averages the atoms' charges, and gives any maximum of the density on a bond between two like atoms of a non-metal or metalloid to those atoms.", "Electrons between the atoms, as in an electride, count as an atom's unless the density has a maximum there."], "values": {"mean_charges_e": {"Ba": 1.16, "Zn": -1.27, "Al": 0.66}, "charges_of_unlike_sites_e": {"Zn1": -1.77, "Zn2": -1.02}, "mean_basin_volumes_Å3": {"Ba": 25.4, "Zn": 23.9, "Al": 16.1}}, "structure": {"cell": {"a": 4.367, "c": 8.472}, "sites": [["Ba", "1a", 0, 0, 0], ["Zn", "1b", 0, 0, 0.5], ["Zn", "2h", 0.5, 0.5, 0.1547], ["Al", "4i", 0, 0.5, 0.3299]], "relaxed_in": "r²SCAN", "starting_structure": "a calculated one from the Alexandria database"}, "ground_state": {"method": "r²SCAN", "program": "our DFT code", "energy_above_hull_meV_per_atom": 38, "magnetic_order": "none"}, "run_times": {"this_property": ["Our DFT code, r²SCAN single point with Bader charges (8 atoms, 512 k-points): 18 s on 4 vCPUs (AMD EPYC)."]}}